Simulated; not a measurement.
{"step": "HCOOH* → CHOH* + O*", "covered_by": "CH3*, 6 in the cell, or 5.9 a nm²", "face": "Ru(0001)", "about": "Part of a network of reactions for the thermal atomic layer deposition of Ru on itself. The slab was cut from the crystal at rev-vdW-DF2's lattice (a = 2.711, c = 4.276 Å), and is 6.4 Å thick, with its lowest 50% of atoms held. In rev-vdW-DF2's tests of this slab with Cl, CO and an adatom, a finer k-mesh than the energies' moved an energy of adsorption by up to 0.01 eV (0.5%), a wider cell (where the site was the same) by 0.01 eV (0.6%), and more held layers by 0.07 eV (3.3%), where the percentages are of those energies' mean size.", "method": "Plane-wave PAW DFT in our DFT code. rev-vdW-DF2 made the structures and vibrations, from starts that learned potentials proposed, and r²SCAN+rVV10, optB88-vdW and RPBE are single points on those structures. optB88-vdW is close kin to rev-vdW-DF2, so their agreement shows little. RPBE has no dispersion, so it binds large fragments too weakly, to the slab and to each other. A star marks what is adsorbed. Energies are electronic, with no zero-point energy unless they say so. PET-MAD ran with D3 dispersion. The slab is Ru64, with its lowest 32 atoms held, in a cell of 1.02 nm² by 22.5 Å, with a dipole correction. Its k-mesh is 2×2 shifted for structures and 3×3 shifted for energies, which are extrapolated from a Gaussian smearing of 0.2 eV. Each energy had a search for lower electronic states. rev-vdW-DF2's also tested for a magnet, and the other methods have spin only where it found one. In a bond or a structure the slab's atoms are marked (s) and the layer's (l), and z is from the slab's highest atom under the layer alone. Atoms count as bonded within 1.22 times the sum of their covalent radii plus 0.1 Å, and hollows of different stacking aren't told apart. Wavenumbers are with the slab held still, so by the reduced mass the stretch of a bond to one of its atoms is too low, by up to about half where that atom is much the lighter. The layer is held still too, so the stretch of a heavy atom's bond to one of its light atoms can be several times too low. The layer's copies are spectators, and whatever the equation names is added to them. Every structure has that same count, which stay whole on the slab but are arranged anew, and its energy is taken against the layer alone, as its own search arranged it, which needn't be the lowest way. What is added can squeeze the spectators into the rest of a small cell, which can cost more than on a wide face at this coverage. Only a metal atom that is added, bare or in a complex, may bond to spectators, and not if one of its ligands is their like. Any other bond to one counts as another species, and so as another step. Whether such a layer would form, or last at a process's temperature, isn't tested here. Each reactant and product is at its lowest found, in a cell of its own with the whole layer.", "the_layer_alone_in_rev-vdW-DF2": {"copies_by_their_bonds": {"C to 3 Ru": 4, "C to 2 Ru": 2}}, "search": "The learned potential PET-MAD began 18 scans and 40 guesses with the bonds half made, tried tops in 112 further arrangements of the spectators, and refined the lowest. DFT tried 3 of its lowest paths, and a lower one may exist. Moves between sites, of the spectators too, are taken to be faster than the step.", "known_errors": ["Against 15 barriers of small molecules on Ru, Rh, Ir and NiAl, derived from measurements (three are those of functionals that match molecular beams, one of them RPBE), the mean absolute error was 0.41 eV (46% of the mean size) in rev-vdW-DF2, 0.50 (55%) in r²SCAN+rVV10, 0.35 (39%) in optB88-vdW and 0.16 (18%) in RPBE. On average rev-vdW-DF2 put the 7 from the gas 0.56 eV (77%) too low, the 5 splittings on the surface 0.29 eV (31%) too low and the 3 recombinations 0.28 eV (22%) too high. In rev-vdW-DF2, 29 differences between them of over 0.2 eV (0.87 on average) were 58% off, and 86% had the right sign. So rev-vdW-DF2 missed our pass mark (0.2 eV and 25%, with differences under 50% off and 85% right in sign). RPBE met it. Trends between faces are barely tested. No measured case had a halogen, a precursor or a large ligand, or was on Mo or a silicide.", "That check is of clean faces. Among spectators only two values were checked, water's binding among O on Ru and CO's barrier to burning among O on Rh (with 0.44 of a layer, against the measured 0.5), and the mean absolute error was 0.18 eV (20% of the mean size) in rev-vdW-DF2, 0.33 (37%) in r²SCAN+rVV10, 0.18 (21%) in optB88-vdW and 0.27 (30%) in RPBE. These are too few for a pass.", "A lower arrangement may exist. A fragment that is no step's reactant has seldom had such a start.", "Of 161 random states and tops on covered faces, a search twice as long from another seed found one lower by over 0.1 eV for 29 (18%), by 1.12 eV at most, and only a higher one for 25. It found one for 1 of the 2 that had none.", "In 14 random cases with no spin in the narrower cells, VASP's r²SCAN+rVV10 gave the saddles' heights over their two ends within 0.008 eV of this program's on average (1.0% of their mean size), and 0.04 eV at worst."], "outcome": "The top is a saddle that was converged on DFT's forces, with a negative curvature along its mode. DFT relaxations from its two sides gave the structures before and after it. Those could stop at 0.05 eV/Å, so either may be a shelf and no true minimum.", "top_above_the_reactants_eV": {"covered": {"rev-vdW-DF2": 0.93, "r²SCAN+rVV10": 0.89, "optB88-vdW": 0.95, "RPBE": 1.19, "range": "0.30 eV, 30% of their mean size (0.06 eV without RPBE)"}, "clean": {"rev-vdW-DF2": 0.59, "r²SCAN+rVV10": 0.55, "optB88-vdW": 0.63, "RPBE": 0.9}}, "top_above_the_free_molecule_eV": {"covered": {"rev-vdW-DF2": 0.23, "r²SCAN+rVV10": 0.08, "optB88-vdW": 0.07, "RPBE": 1.22, "range": "1.15 eV, 287% of their mean size (0.16 eV without RPBE)", "signs": "agree"}, "clean": {"rev-vdW-DF2": -0.25, "r²SCAN+rVV10": -0.47, "optB88-vdW": -0.23, "RPBE": 0.72}}, "top_above_the_products_eV": {"covered": {"rev-vdW-DF2": 1.09, "r²SCAN+rVV10": 1.17, "optB88-vdW": 1.09, "RPBE": 0.92, "range": "0.25 eV, 23% of their mean size (0.08 eV without RPBE)"}, "clean": {"rev-vdW-DF2": 1.2, "r²SCAN+rVV10": 1.31, "optB88-vdW": 1.19, "RPBE": 1.06}}, "reaction_energy_eV": {"covered": {"rev-vdW-DF2": -0.16, "r²SCAN+rVV10": -0.28, "optB88-vdW": -0.14, "RPBE": 0.27, "range": "0.55 eV, 259% of their mean size (0.14 eV without RPBE)", "signs": "differ, but only by RPBE's"}, "clean": {"rev-vdW-DF2": -0.61, "r²SCAN+rVV10": -0.76, "optB88-vdW": -0.56, "RPBE": -0.15}}, "rise_of_the_top_from_the_clean_face_eV": {"rev-vdW-DF2": 0.48, "r²SCAN+rVV10": 0.55, "optB88-vdW": 0.31, "RPBE": 0.5, "range": "0.24 eV, 52% of their mean size (0.24 eV without RPBE)", "signs": "agree"}, "rates": {"about": "By transition-state theory, at kT/h over the highest in free energy of the top and the two sides, with no tunnelling, diffusion or count of equivalent paths. Where two fragments meet, a constant is per site, and is to be multiplied by both coverages. The adsorbate's atoms vibrate harmonically on a rigid slab, with imaginary modes and those under 50 cm⁻¹ raised to that, which understates the entropy of what is loosely bound. They leave out the layer's own vibrations and the entropy of its arrangements.", "°C": [200, 300, 400], "forward": {"rev-vdW-DF2_zero_point_change_to_the_top_eV": -0.01, "rev-vdW-DF2_prefactor_over_the_top_at_300_°C_per_s": "9.2e+11", "log10_rate_constant_per_s": {"rev-vdW-DF2": [2.2, 3.9, 5.1], "r²SCAN+rVV10": [2.6, 4.2, 5.4], "optB88-vdW": [2.0, 3.7, 5.0], "RPBE": [-0.6, 1.6, 3.2], "range": [3.2, 2.6, 2.2], "range_without_RPBE": [0.6, 0.5, 0.4]}}, "backward": {"rev-vdW-DF2_zero_point_change_to_the_top_eV": 0.0, "rev-vdW-DF2_prefactor_over_the_top_at_300_°C_per_s": "1.5e+13", "log10_rate_constant_per_s": {"rev-vdW-DF2": [1.6, 3.6, 5.1], "r²SCAN+rVV10": [0.7, 2.9, 4.4], "optB88-vdW": [1.6, 3.6, 5.1], "RPBE": [3.4, 5.1, 6.3], "range": [2.7, 2.2, 1.9], "range_without_RPBE": [0.9, 0.7, 0.7]}}, "from_the_gas": {"about": "Of an ideal gas that is trapped at every collision, and then either leaves or takes this step, on 15 sites a nm². It assumes a free way to where the path begins, which may be a ready hole in the layer, so the real chance may be orders of magnitude lower.", "collisions_per_site_and_s_at_10_Pa": [12000.0, 11000.0, 10000.0], "log10_chance_per_collision_if_the_way_in_is_free": {"rev-vdW-DF2": [-7.4, -6.9, -6.5], "r²SCAN+rVV10": [-5.9, -5.7, -5.5], "optB88-vdW": [-5.8, -5.6, -5.4], "RPBE": [-18.0, -15.7, -14.0], "range": [12.2, 10.1, 8.6], "range_without_RPBE": [1.6, 1.3, 1.1]}}}, "in_rev-vdW-DF2": {"apart": {"HCOOH*": "O to 1 Ru", "CHOH*": "C to 2 Ru; O to 1 Ru", "O*": "O to 3 Ru"}, "along_the_path": {"before": {"eV_against_the_top_on_the_structures_mesh": -0.49, "parting_O1–C2_Å": 1.4, "bonded": "O to 2 Ru; C to 1 Ru"}, "top": {"eV_against_the_top_on_the_structures_mesh": 0.0, "parting_O1–C2_Å": 1.87, "bonded": "O to 3 Ru; C to 1 Ru"}, "after": {"eV_against_the_top_on_the_structures_mesh": -0.67, "parting_O1–C2_Å": 2.91, "bonded": "O to 3 Ru; C to 2 Ru"}}, "at_the_top": {"bonds_to_the_slab_Å": {"O1–Ru(s)": [2.04, 2.07, 2.11], "C2–Ru(s)": [2.02]}, "own_bonds_Å": {"C2–H3": 1.1, "C2–O4": 1.32, "O4–H5": 1.0}, "bader_charge_e": -0.72, "bader_charges_e": {"O1": -0.85, "C2": 0.62, "H3": 0.07, "O4": -1.11, "H5": 0.55}, "work_function_eV": {"the_layer_alone": 3.84, "with_it": 4.16}, "wavenumbers_cm-1": "240i 140 177 273 305 366 442 531 701 978 1168 1242 1365 2999 3134", "to_the_nearest_spectators_Å": ["H3–H(l) 2.12", "H5–C(l) 2.24", "H5–H(l) 2.51"], "structure_Å": "O1 0.00 0.00 1.32; C2 -1.46 -0.88 2.08; H3 -1.77 -0.03 2.70; O4 -1.08 -1.88 2.85; H5 -0.88 -2.65 2.24; Ru(s) -1.45 -0.88 0.07; Ru(s) 1.37 -0.91 0.06; Ru(s) -0.07 1.52 -0.03; H(l) -3.33 1.27 2.09; C(l) 0.30 -4.51 1.83; H(l) -3.25 -3.47 2.15"}}, "doubts": ["The barrier to getting through the layer from the gas has no estimate here, and may be what limits this step.", "Some of these results are doubtful; see the notes after them."], "notes_on_the_results": {"doubts": ["In rev-vdW-DF2 2 of 5 starts of CHOH* didn't stay as they were. The lowest of those became COH* + H*, 0.80 eV below the given state, which may be short-lived.", "In rev-vdW-DF2 1 of 4 starts of CHOH* on the clean face didn't stay as they were. The lowest of those became COH* + H*, 0.90 eV below the given state, which may be short-lived."]}, "run_times": ["a search for a fragment's layers with the learned potential PET-MAD (120 atoms): 2,572 s on 16 vCPUs (AMD EPYC).", "anneals by molecular dynamics, and relaxations with a learned potential, and not DFT (88 atoms): 100 s on one shared H100.", "relaxations with a learned potential, and not DFT (88 atoms): 2 s on one shared H100.", "rev-vdW-DF2 relaxation of a slab in our DFT code, 4 runs (88 atoms): 51 to 123 s each on 16 vCPUs (AMD EPYC).", "rev-vdW-DF2 single point on a slab in our DFT code, with a search for lower electronic states, 3 runs (88 to 93 atoms): 33 to 718 s each on 16 vCPUs (AMD EPYC, Intel Xeon).", "a search for a fragment's poses with the learned potential PET-MAD (69 atoms): 489 s on 16 vCPUs (AMD EPYC).", "a search for a step's saddles with the learned potential PET-MAD, 2 runs (69 to 93 atoms): 1,108 to 1,372 s each on 16 vCPUs (AMD EPYC).", "a search for a fragment's poses among spectators with the learned potential PET-MAD (93 atoms): 422 s on 16 vCPUs (AMD EPYC).", "rev-vdW-DF2 search for a saddle and its ends in our DFT code, with the learned potential PET-MAD choosing the steps (93 atoms): 1,082 s on 16 vCPUs (AMD EPYC).", "r²SCAN+rVV10 single point on a slab in our DFT code, with a search for lower electronic states, 2 runs (88 to 93 atoms): 124 to 131 s each on 16 vCPUs (AMD EPYC).", "optB88-vdW single point on a slab in our DFT code, with a search for lower electronic states, 2 runs (88 to 93 atoms): 43 to 106 s each on 16 vCPUs (AMD EPYC, Intel Xeon).", "RPBE single point on a slab in our DFT code, with a search for lower electronic states, 2 runs (88 to 93 atoms): 36 to 45 s each on 16 vCPUs (AMD EPYC).", "rev-vdW-DF2 force constants of an adsorbate by finite differences in our DFT code (93 atoms): 359 s on 16 vCPUs (AMD EPYC)."]}